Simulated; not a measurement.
{"formula": "NaAlH4", "space_group": "I4_1/a", "property": "Seebeck coefficient against doping and temperature", "of": {"carriers": "electrons"}, "method": {"name": "Boltzmann equation at a constant relaxation time, on HSE06's bands with spin–orbit coupling, as our own script fitted them to its levels and r²SCAN's", "program": "The DFT code and BoltzTraP2 26.3.1", "known_error": "In our only tests with gaps over 1 eV in r²SCAN, on three oxides and TiCoSb, whose gaps reach 2.2 eV, it fell short of all 14 measured coefficients, typically by a third."}, "notes": ["BoltzTraP2 interpolated the bands from 442 k-points that symmetry leaves distinct, and misses further points near the edges by about 1 meV.", "Each mass is that of one parabolic band with as many electrons and the same conductivity or Seebeck coefficient.", "The values without an axis are for grains of all orientations side by side.", "While one sign of carrier conducts, the coefficient depends on how the relaxation time changes with energy, and not on its length. The second set of values has scattering in proportion to the density of states, which in doped crystals missed measurements by more, nearly always falling short, and sometimes had the wrong sign.", "Doping only moves the Fermi level in the static crystal's bands, which is crude at 10²¹ per cm³. Phonon drag and polarons are left out, and whether the crystal can be so doped or so heated isn't calculated.", "The remaining notes are on the crystal's structure and ground state.", "The gap in r²SCAN is typically 20 to 30% too narrow, by our tests."], "caution": "The crystal's structure or ground state is in some doubt; see the notes after the results.", "structure": {"origin_choice": 2, "cell": {"a": 4.957, "c": 11.052}, "sites": [["Na", "4a", 0, 0.25, 0.125], ["Al", "4b", 0, 0.25, 0.625], ["H", "16f", 0.1403, 0.013, 0.7055]], "relaxed_in": "r²SCAN", "starting_structure": "a measured one from the Crystallography Open Database"}, "values": {"net_doping_per_cm3": [1e+18, 1e+19, 1e+20, 1e+21], "seebeck_coefficient_microvolt_per_K": {"300 K": [-494, -301, -152, -79], "600 K": [-656, -460, -279, -137], "900 K": [-740, -542, -349, -176]}, "seebeck_coefficient_with_scattering_by_density_of_states_microvolt_per_K": {"300 K": [-415, -222, -60, -43], "600 K": [-529, -332, -153, -72], "900 K": [-614, -417, -229, -102]}, "seebeck_coefficient_by_axis_microvolt_per_K": {"a": {"300 K": [-494, -302, -153, -80], "600 K": [-658, -461, -280, -138], "900 K": [-742, -544, -351, -178]}, "c": {"300 K": [-493, -300, -149, -77], "600 K": [-651, -455, -273, -132], "900 K": [-734, -536, -343, -171]}}, "conductivity_over_relaxation_time_1e18_per_ohm_m_s": {"300 K": [0.047, 0.46, 4.2, 39], "600 K": [0.042, 0.41, 4.0, 39], "900 K": [0.039, 0.39, 3.9, 38]}, "conductivity_over_relaxation_time_by_axis_1e18_per_ohm_m_s": {"a": {"300 K": [0.053, 0.52, 4.8, 45], "600 K": [0.047, 0.47, 4.6, 45], "900 K": [0.045, 0.45, 4.5, 44]}, "c": {"300 K": [0.034, 0.34, 3.1, 27], "600 K": [0.03, 0.3, 2.9, 27], "900 K": [0.027, 0.27, 2.7, 26]}}, "fermi_level_above_the_conduction_band_bottom_eV": {"300 K": [-0.08, -0.02, 0.07, 0.22], "600 K": [-0.23, -0.11, 0.02, 0.2], "900 K": [-0.42, -0.24, -0.06, 0.17]}, "conductivity_mass_in_electron_masses": {"300 K": [0.6, 0.61, 0.66, 0.72], "600 K": [0.68, 0.68, 0.7, 0.73], "900 K": [0.72, 0.72, 0.72, 0.75]}, "seebeck_mass_in_electron_masses": {"300 K": [1.0, 1.0, 1.3, 2.8], "600 K": [1.8, 1.8, 2.0, 2.7], "900 K": [2.2, 2.3, 2.3, 2.6]}, "highest_power_factor_over_relaxation_time_1e10_W_per_m_K2_s": {"300 K": 24, "600 K": 73, "900 K": 120}, "doping_at_that_power_factor_per_cm3": {"300 K": 1e+21, "600 K": 1e+21, "900 K": 1e+21}, "seebeck_coefficient_at_that_power_factor_microvolt_per_K": {"300 K": -79, "600 K": -137, "900 K": -176}, "with_a_coefficient_of_at_least_100_microvolt_per_K": {"highest_power_factor_over_relaxation_time_1e10_W_per_m_K2_s": {"300 K": 22}, "doping_at_that_power_factor_per_cm3": {"300 K": 6e+20}, "seebeck_coefficient_at_that_power_factor_microvolt_per_K": {"300 K": -101}}, "gap_of_these_bands_eV": 5.8}, "ground_state": {"method": "r²SCAN", "program": "dft", "energy_above_hull_meV_per_atom": 0, "magnetic_order": "none"}, "notes_on_the_results": {"notes": ["The bands are r²SCAN's, corrected by a fit to HSE06's own levels at 62 k-points. Near the edges the fit misses a point that is left out of it by about 1 meV, on average.", "The bands have a gap of 5.80 eV, against a gap of 5.21 eV in r²SCAN with spin–orbit coupling.", "Within 0.3 eV of their bottom, the conduction bands have minima at a point near k = (0, 0, 0.38) (2 valleys), at a point near k = (0.4, 0.38, 0) (4 valleys, 0.12 eV higher) and at Γ (one valley, 0.14 eV higher). Here k is in the reciprocal axes of the conventional cell. Valleys with a barrier of under 15 meV between them count as one.", "The highest power factor is sought among the dopings of 10¹⁷ to 10²¹ per cm³ that give the coefficient the carriers' own sign, and leave the Fermi level within 0.5 eV of the gap. At 300, 600 and 900 K it is still rising at one of those limits. At 300 K its coefficient is under 100 μV/K in size, so the carriers' own conduction of heat would leave a poor thermoelectric.", "The remaining notes are on the crystal's structure and ground state.", "Its volume ends 5% smaller than in the measured structure from which it began, which is beyond the usual error.", "Only estimates put some other structures of this formula higher, so one may still be lower. They rest partly on a stored DFT result in the DFT code's r²SCAN, and partly on structures that a learned potential relaxed, and DFT didn't."]}, "run_times": {"this_property": ["r²SCAN+SOC single point with band energies, 5 runs (12 atoms, 75 k-points): from 4 s (bands at 14 k-points) to 14 s (bands at 125 k-points) on 16 vCPUs (AMD EPYC), summing to 46 s.", "Gaussian-process model of a hybrid's correction to the bands, 3 runs: 2 s each on 4 vCPUs (AMD EPYC), summing to 6 s.", "HSE06+SOC single point with band energies, 2 runs (12 atoms, 4×4×4 k-mesh, light settings): 30 s (bands at 28 k-points) and 42 s (bands at 20 k-points) on 16 vCPUs (AMD EPYC).", "BoltzTraP2, band interpolation and Boltzmann transport (12 atoms, 7 bands, 442 irreducible k-points): 6 s on 4 vCPUs (AMD EPYC).", "BoltzTraP2, band interpolation and search for valleys (12 atoms, 7 bands, 442 irreducible k-points): 3 s on 4 vCPUs (AMD EPYC).", "Together these used 32 vCPU-minutes."]}}